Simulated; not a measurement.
{"formula": "La2Rh4PdSb3", "space_group": "P-4m2", "property": "plasma frequency and Fermi velocity", "method": {"name": "r²SCAN", "program": "The DFT code and BoltzTraP2 26.3.1", "known_error": "In our tests on 28 metals, its plasma frequencies missed the measured ones by 13% in the median and were mostly too high, most of all in the magnets Fe and FeSn, at 1.7 and 2.6 times the measured."}, "notes": ["BoltzTraP2 interpolated the bands from 252 irreducible k-points. The sums over the Fermi surface are at 300 K, without spin–orbit coupling. The plasma frequency is Drude's, unscreened. All electrons are taken to have one mean free path λ, which isn't calculated. Correlations that make electrons heavier are left out."], "structure": {"cell": {"a": 4.325, "c": 11.203}, "sites": [["La", "2g", 0, 0.5, 0.2674], ["Rh", "1a", 0, 0, 0], ["Rh", "1b", 0.5, 0.5, 0], ["Rh", "2g", 0, 0.5, 0.642], ["Pd", "1c", 0.5, 0.5, 0.5], ["Sb", "1d", 0, 0, 0.5], ["Sb", "2g", 0, 0.5, 0.8687]], "relaxed_in": "r²SCAN", "starting_structure": "a calculated one from the Alexandria database"}, "values": {"plasma_frequency_eV": 2.82, "rms_fermi_velocity_1e5_m_per_s": 3.47, "resistivity_times_mean_free_path_1e-16_ohm_m2": 23.9, "lowest_plasma_frequency_eV": 1.88, "highest_plasma_frequency_eV": 3.18, "resistivity_times_mean_free_path_along_best_axis_1e-16_ohm_m2": 18.8, "resistivity_times_mean_free_path_along_worst_axis_1e-16_ohm_m2": 52.5}, "ground_state": {"method": "r²SCAN", "program": "dft", "energy_above_hull_meV_per_atom": 19, "magnetic_order": "none"}, "notes_on_the_results": {"notes": ["The plasma frequency is 3.18 eV in the ab plane and 1.88 along c, with a root mean square of 2.82. On their own k-mesh, these sums have 0.53 states per eV and atom at the Fermi level.", "The resistivity times λ is 18.8 × 10⁻¹⁶ Ω m² in the ab plane and 52.5 along c, with a harmonic mean of 23.9."]}, "run_times": {"this_property": ["r²SCAN single point with band energies (10 atoms, 256 k-points, bands at 50 k-points): 32 s on 4 vCPUs (AMD EPYC).", "r²SCAN single point with band energies, 4 runs (10 atoms, 256 k-points): from 14 s (bands at 105 k-points) to 40 s (bands at 320 k-points) on 16 vCPUs (AMD EPYC), summing to 1.9 min.", "BoltzTraP2, band interpolation and Boltzmann transport, 3 runs (10 atoms, 8 bands): from 3 s (50 irreducible k-points) to 3 s (252 irreducible k-points) on 4 vCPUs (AMD EPYC), summing to 9 s.", "Together these used 34 vCPU-minutes."]}}